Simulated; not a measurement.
{"material": "amorphous C₉₃H₇ at 2.508 g/cm³", "nominal_atomic_percent": {"C": 93.0, "H": 7.0}, "how_its_cells_were_made": "Learned potentials (NEPs) cooled 6 melts of about 106 atoms (starting temperature 4000 K) at 140 to 560 K/ps, at the stated density. Of several coolings of each, the amorphous one of lowest energy was annealed by the learned potential PET-MAD. The amorphous ones were 4 from NEP89. VASP, in r²SCAN+rVV10 without spin, then relaxed each glass's atoms at 0 K. Springs hindered gas molecules from forming while it was hot. The density is an input. So fast a quench leaves far more dangling bonds than a real film has, and the composition may really crystallise or unmix.", "cell": "Number 1 of 4. One cell's values scatter about the glass's.", "atoms_in_the_cell": {"C": 98, "H": 8}, "structure": {"method": "A learned potential's quench, last relaxed in r²SCAN+rVV10 by our DFT code.", "cubic_cell_side_angstrom": 9.224, "positions_angstrom": {"C": [[3.28, 0.68, 3.32], [9.0, 4.85, 7.81], [7.57, 0.53, 4.82], [6.02, 2.78, 3.74], [0.99, 6.79, 0.57], [5.36, 5.12, 0.27], [2.43, 7.39, 7.08], [2.03, 5.22, 2.94], [0.84, 4.12, 8.32], [6.23, 5.16, 3.63], [8.59, 4.8, 6.42], [5.89, 8.02, 6.18], [3.74, 2.47, 1.61], [1.74, 4.49, 5.18], [7.96, 1.62, 8.91], [4.84, 7.09, 3.86], [6.95, 6.35, 7.85], [2.62, 6.56, 2.37], [2.7, 6.18, 7.8], [6.96, 6.92, 2.34], [1.95, 4.26, 1.63], [6.37, 9.15, 4.1], [6.06, 2.73, 5.15], [5.96, 2.98, 8.56], [5.24, 8.74, 8.44], [2.86, 0.21, 4.63], [4.94, 0.33, 0.51], [4.07, 7.41, 0.64], [1.11, 1.33, 9.07], [0.99, 5.94, 3.7], [2.56, 2.41, 5.32], [8.93, 6.04, 5.74], [2.19, 1.9, 8.07], [1.25, 7.11, 1.87], [3.41, 7.56, 3.32], [6.42, 1.8, 2.79], [4.03, 8.63, 1.25], [3.38, 3.89, 1.34], [7.53, 2.5, 2.05], [3.58, 5.32, 6.94], [5.73, 6.21, 8.64], [6.43, 1.1, 7.08], [0.03, 2.11, 7.08], [4.47, 4.13, 6.88], [4.58, 3.1, 7.91], [2.85, 7.24, 5.75], [6.09, 9.1, 1.51], [9.11, 1.27, 8.2], [1.58, 4.67, 0.24], [6.62, 3.62, 1.65], [8.21, 3.86, 4.2], [4.19, 1.68, 0.54], [4.95, 7.4, 8.77], [3.32, 6.26, 1.04], [8.39, 3.73, 5.59], [8.39, 1.98, 0.99], [8.7, 1.28, 3.96], [2.25, 8.66, 7.63], [3.62, 6.09, 5.76], [6.19, 0.46, 2.76], [2.46, 4.26, 3.99], [8.3, 5.96, 8.4], [0.53, 1.92, 1.05], [2.9, 2.92, 3.98], [4.13, 5.01, 0.95], [6.73, 1.9, 8.27], [3.66, 2.28, 8.49], [9.09, 8.21, 3.76], [2.86, 8.05, 4.64], [6.92, 7.1, 6.66], [5.86, 6.45, 3.01], [5.96, 3.94, 2.9], [2.36, 0.7, 7.08], [7.05, 1.64, 5.85], [8.28, 2.46, 6.22], [3.53, 8.81, 2.54], [0.89, 5.65, 5.0], [0.23, 6.94, 2.98], [5.82, 9.11, 7.2], [5.64, 8.22, 4.76], [2.63, 1.07, 5.72], [6.19, 3.94, 0.38], [7.77, 5.1, 3.59], [5.38, 3.93, 5.76], [8.13, 6.18, 2.78], [4.6, 6.02, 4.84], [5.5, 5.03, 4.88], [8.48, 2.69, 3.31], [2.16, 6.02, 9.19], [3.38, 2.06, 2.97], [7.94, 7.94, 0.39], [8.85, 6.83, 0.07], [8.13, 7.21, 5.82], [7.0, 7.96, 1.35], [0.02, 0.17, 3.14], [1.9, 3.38, 6.06], [8.34, 8.34, 4.98], [1.3, 2.97, 7.36]], "H": [[0.5, 0.19, 2.19], [1.11, 1.85, 1.95], [1.41, 3.41, 1.94], [0.24, 1.47, 4.72], [0.23, 2.99, 2.91], [1.42, 0.37, 0.26], [2.17, 8.6, 8.7], [7.92, 8.71, 8.86]]}}, "density": {"method": "It's an input.", "g_per_cm3": 2.51}, "pressure": {"method": "The static pressure at that density, in r²SCAN+rVV10 by our DFT code.", "known_error": "It was within 1.5 GPa of VASP's in 19 films. It depends on the quench, and isn't a prediction of a deposited film's stress.", "gpa": 5.8}, "thermal_conductivity": {"method": "Calculated by the harmonic theory of Allen and Feldman, in r²SCAN+rVV10 without spin, by our plane-wave PAW DFT code. That relaxed the cell's atoms again at its volume, to 0.003 eV/Å, and found its force constants by perturbation theory, at 500 eV and the k-point (¼, ¼, ¼). They were interpolated to 4×4×4 wavevectors. The long-ranged forces of the Born charges are left out in this cell, where the filled and empty levels at that k-point, which may be a defect's, lie within 0.5 eV, and the levels there are smeared by 0.05 eV. A mode's diffusivity sums its couplings to the others by the heat flux, and we gave that sum's delta function a Gaussian's standard deviation of 2.7 meV, which is four spacings of the lower half of the modes. The modes have Bose–Einstein statistics, and the structure is frozen at every temperature. Anharmonicity, the long free paths of sound waves, any electrons' heat and a film's interfaces are left out.", "known_error": "It failed its check, and can read far too low. For 17 films of silicon nitride, silicon and carbon at room temperature, it gave a median 0.7 of the measured value, and 0.4 to 1.0 for eight in ten. It told them apart no better than one constant does. Hydrogenated silicon came out at a third of the measured value, and a bulk diamond-like carbon at under a tenth. Three carbon films read 0.8 to 1.5 at room temperature, and 0.4 to 0.9 at 100 K.", "cautions": ["Some of these results are doubtful; see the notes after them."], "at_300_k_w_per_m_k": 1.81, "along_x_y_and_z_at_300_k_w_per_m_k": [1.33, 2.09, 2.01], "by_temperature_w_per_m_k": {"100 K": 0.45, "150 K": 0.827, "200 K": 1.2, "250 K": 1.53, "300 K": 1.81, "400 K": 2.24, "500 K": 2.53, "600 K": 2.72}, "notes_on_the_results": {"cautions": ["In this cell, halving or doubling the Gaussian changes the value at 100 K by 26%."]}}, "notes_on_the_results": {"remarks": ["2 of the 6 melts ended with crystallites or stacked layers, and are left out."]}, "run_times": ["r²SCAN+rVV10 relaxation, perturbation theory and Allen–Feldman sums in our DFT code (106 atoms): 311 s on 16 vCPUs (AMD EPYC)."]}